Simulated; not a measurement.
{"formula": "K2PdF5", "space_group": "P4/mmm", "property": "band gap", "method": {"name": "HSE06, without phonons or spin–orbit coupling", "program": "dft", "known_error": "In our one test on a magnet of a 4d or 5d metal HSE06's gap was about 2 eV wider than the measured one, and in 44 magnetic insulators of 3d metals it missed by 0.7 eV on average."}, "notes": ["Whether the gap is direct is judged in the zone of the magnetic cell, which is twice as large as the crystal's primitive cell and folds its bands.", "Excitations within a partly filled d shell can absorb light far below this gap.", "The remaining notes are on the crystal's structure and ground state.", "r²SCAN can choose the wrong magnetic order, or give one to a crystal that really has none."], "values": {"band_gap_eV": 2.8, "gap_type": "indirect, but nearly direct", "least_direct_gap_eV": 2.82, "sizes_of_the_largest_moments_within_atomic_spheres_μB": {"Pd": 0.56}}, "structure": {"cell": {"a": 5.817, "c": 4.176}, "sites": [["K", "2e", 0, 0.5, 0.5], ["Pd", "1a", 0, 0, 0], ["F", "1b", 0, 0, 0.5], ["F", "4j", 0.2379, 0.2379, 0]], "relaxed_in": "r²SCAN", "starting_structure": "a calculated one from the Alexandria database"}, "ground_state": {"method": "r²SCAN", "program": "dft", "energy_above_hull_meV_per_atom": 27, "band_gap_eV": 1.1, "magnetic_order": "antiferromagnetic"}, "run_times": {"this_property": ["HSE06 single point with band energies (16 atoms, 36 k-points, bands at 8 k-points, spin-polarised): 35 s on 16 vCPUs (AMD EPYC)."]}}